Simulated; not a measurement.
{"formula": "NaBaIr", "space_group": "R-3m", "property": "Bader charges", "method": {"name": "r²SCAN, with Bader's analysis of the density", "program": "our DFT code", "known_error": "In our tests on over 100 crystals, our DFT code's and VASP's mean charges of an element differed by 0.01 e in the median, and by about 0.3 e at most, in perchlorates, where our DFT code's match a calculation with all the electrons."}, "notes": ["A Bader charge is not an oxidation state: in a salt it's usually smaller, and in an alloy it also counts how the atoms share the space.", "Our own script averages the atoms' charges, and gives any maximum of the density on a bond between two like atoms of a non-metal or metalloid to those atoms.", "Electrons between the atoms, as in an electride, count as an atom's unless the density has a maximum there.", "The values leave out spin–orbit coupling.", "The remaining notes are on the crystal's structure and ground state.", "The magnetic orders were compared without spin–orbit coupling, which is strong on Ir, and can change which is lowest."], "caution": "The crystal's structure or ground state is in some doubt; see the notes after the results.", "structure": {"cell": {"a": 4.367, "c": 43.43}, "sites": [["Na", "6c", 0, 0, 0.1989], ["Ba", "6c", 0, 0, 0.0492], ["Ir", "6c", 0, 0, 0.3333]], "relaxed_in": "r²SCAN", "starting_structure": "a calculated one from the Alexandria database"}, "values": {"mean_charges_e": {"Na": -0.16, "Ba": 1.07, "Ir": -0.92}, "mean_basin_volumes_Å3": {"Na": 54.1, "Ba": 38.7, "Ir": 26.7}}, "ground_state": {"method": "r²SCAN", "program": "our DFT code", "energy_above_hull_meV_per_atom": 24, "magnetic_order": "antiferromagnetic", "kind_of_order_is_decided_in_this_method": false}, "notes_on_the_results": {"notes": ["The remaining notes are on the crystal's structure and ground state.", "The magnetic order is undecided, since the lowest states are too close to rank with confidence. DFT often gives a metal weak moments that the real one lacks, so this one's may not be real."]}, "run_times": {"this_property": ["Our DFT code, r²SCAN single point with Bader charges (12 atoms, 256 k-points, spin-polarised): 69 s on 16 vCPUs (Intel Xeon)."]}}